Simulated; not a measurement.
{"formula": "MgCl2", "space_group": "P-3m1", "property": "large polarons", "method": {"name": "r²SCAN+rVV10, by Fröhlich's model and Feynman's solution of it, from the band masses, the Born charges and the vibrations at Γ, with the response to a field in r²SCAN", "program": "dft", "known_error": "In our tests on six simple semiconductors and halides, the electrons' coupling lay within 20% of the value that follows from measurements in five (listed by Devreese, arXiv:cond-mat/0004497) and was half of it in CuCl (whose measured phonon we took from memory), and holes, edges of d or f bands and compounds of Pb, Bi or Po weren't tested."}, "notes": ["Masses are in electron masses, at the polar phonons' energy from each band edge, and α is the Fröhlich coupling. The model leaves out short-range forces, which can trap a carrier whatever its α.", "The remaining notes are on the crystal's structure and ground state.", "The gap of a halide in r²SCAN+rVV10 is typically 25 to 35% too narrow, by our tests."], "caution": "Some of these results are doubtful; see the notes after them.", "structure": {"cell": {"a": 3.622, "c": 5.83}, "sites": [["Mg", "1a", 0, 0, 0], ["Cl", "2d", "1/3", "2/3", 0.2347]], "relaxed_in": "r²SCAN+rVV10", "starting_structure": "a measured one from the Crystallography Open Database"}, "values": {"electron_frohlich_coupling": 1.74, "electron_polaron_binding_meV": 81, "electron_polaron_mass_m_e": 0.53, "hole_frohlich_coupling": 4.58, "hole_polaron_binding_meV": 223, "hole_polaron_mass_m_e": null, "mean_longitudinal_polar_phonon_meV": 45}, "ground_state": {"method": "r²SCAN+rVV10", "program": "dft", "energy_above_hull_meV_per_atom": 0, "magnetic_order": "none"}, "notes_on_the_results": {"notes": ["ε∞ is 2.76 and ε₀ is 5.20, and 1/ε∞ − 1/ε₀, as a mean over directions, is 0.165. The longitudinal polar modes that screen most lie between 39 and 49 meV.", "Electrons, at Γ: the conductivity mass is 0.38, and α uses ⟨√m⟩² = 0.38. Summed over the polar modes, α is 1.74, and with a mean phonon of 45 meV the length √(ħ/2mω) is 14.9 Å. The polaron is bound by 81.1 meV, and its mass is 0.53.", "Holes, at Γ: the conductivity mass is 1.5, and α uses ⟨√m⟩² = 2.3. Summed over the polar modes, α is 4.58, and with a mean phonon of 46 meV the length √(ħ/2mω) is 6.0 Å. The polaron is bound by 223 meV, and its mass is 32. With the band's anisotropy, the coupling is taken to add to the polaron's mass as α = 7.48 would in a round band. By direction and band, the masses run from about 0.46 to 6.5 or more, so one mass stands for them only roughly. The polaron's mass counts as no value, since at so strong a coupling it rises steeply with any error in α, and the carrier may trap itself."]}, "run_times": {"this_property": ["r²SCAN+rVV10 finite-difference Γ-point phonons with their ground state (3 atoms, 196 k-points): 15 s on 4 vCPUs (Intel Xeon).", "r²SCAN DFPT permittivity and Born charges with their ground state (3 atoms, 196 k-points, further k-points of its own for the field's response): 12 s on 4 vCPUs (AMD EPYC).", "r²SCAN+rVV10 single point with band energies (3 atoms, 196 k-points, bands at 56 k-points): 5 s on 4 vCPUs (Intel Xeon).", "Together these used 2.1 vCPU-minutes."]}}